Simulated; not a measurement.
{"material": "bilayer Ta₂AgS₄", "family": "van der Waals bilayers", "design": {"layer": "Ta2AgS4"}, "joint": "bilayer Ta₂AgS₄", "method": "Two layers in vacuum, at 0 K, with their atoms and lattice relaxed in r²SCAN+rVV10 (PAW, 500 eV, and 700 eV for the lattice). They are also pressed up to 1.2 Å closer and relaxed again, and the lower minimum is kept. Stiffnesses are those between the layers' centres of mass, with each plane of atoms free to move as a whole, and that for shear is the mean of two directions. The parted layers keep the joint's lattice. Where a crystal has two unlike gaps that alternate, only one is calculated. Band gaps are found on a k-mesh, where any spin–orbit shift is r²SCAN's, and any shift to HSE06 is interpolated from a mesh that may be coarser. Energies and forces have no spin–orbit coupling or dipole correction. No other stacking, magnetic order or charge-density wave is sought.", "check_against_measurements": {"summary": "Against the shear modes of few-layer graphene, hBN and 18 stacks of chalcogenides, measured by Raman scattering or pump and probe, the mean shear stiffness was 38% off in a change between two of them, and it met the check's bar only without Bi₂Te₃ (Zhao et al., 2014), which had been set aside beforehand. It was too low in every case, and by 26 to 62% in the tellurides, among them MnBi₂Te₄ (Bartram et al., 2022), the only magnet or ternary, and one crystal's softer direction was threefold off (Froehlicher et al., 2017). Against breathing modes the normal stiffness was too low in 17 of 20 crystals, and most of its error is from Bi₂Te₃ and MnBi₂Te₄, whose measurements others contradict. The gap was 0.15 Å wider on average than 26 bulk crystals' (Crystallography Open Database), or 0.08 Å without the four whose outermost atoms are pnictogens. The work of separation missed its bar, and at 0.19 J/m² off in a change did no better than predicting none.", "properties": {"shear stiffness": {"bar": "met", "least_change_taken_as_resolved": "40%"}, "normal stiffness": {"bar": "missed, with an error in a change of 76% on all 20 crystals, against a bar of 28%, and 104% for predicting no change", "least_change_taken_as_resolved": "80%"}, "gap between the layers": {"bar": "missed, with an error in a change of 0.33 Å, against a bar of 0.15, and 0.64 for predicting no change", "least_change_taken_as_resolved": "0.35 Å"}}, "failed": {"work of separation": "an error in a change of 0.19 J/m², against a bar of 0.10 and 0.19 for predicting no change"}}, "start": "The layers began as they lie in a library's structure of the crystal, which a learned potential had relaxed. The library doesn't list that structure as measured. Their gap began at 3.32 Å. Once relaxed, they were pressed 1.2 Å closer and relaxed again, which led to the same energy, within 0.002 J/m².", "spins": "The calculation has no spin polarisation.", "k_mesh": [19, 19], "values": {"normal_stiffness_GPa_per_nm": 76.9, "breathing_mode_per_cm": 20.4, "breathing_mode_share_of_rigid_motion": 0.98, "shear_stiffness_GPa_per_nm": 11.8, "shear_modes_per_cm": [8.0, 8.0], "gap_between_outermost_nuclei_angstrom": 3.035, "nearest_atoms": "S–S", "nearest_distance_angstrom": 3.6, "work_of_separation_J_per_m2": 0.402, "rigid_pull_angstrom_and_J_per_m2": [[-0.3595, 0.0905], [-0.1795, 0.0182], [0.0005, 0.0], [0.1805, 0.0122], [0.3605, 0.04], [0.5405, 0.0741], [0.7205, 0.1093], [0.9005, 0.1426], [1.0805, 0.1728]], "one_layer_as_it_lies_in_the_joint": {"method": "r²SCAN+rVV10 without spin–orbit coupling", "band_gap_eV": 0}, "bilayer": {"method": "r²SCAN+rVV10 without spin–orbit coupling", "band_gap_eV": 0}}, "structure_before_relaxing": {"lattice_angstrom": [[3.3565, 0.0, 0.0], [-1.6783, 2.9069, 0.0], [0.0, 0.0, 38.88]], "symbols": ["Ta", "S", "S", "Ag", "Ta", "S", "S", "Ta", "S", "S", "Ag", "Ta", "S", "S"], "positions_angstrom": [[0.0, 0.0, 16.254], [1.678, 0.969, 14.67], [1.678, 0.969, 17.78], [0.0, 0.0, 12.755], [1.678, 0.969, 8.778], [0.0, 0.0, 10.338], [0.0, 0.0, 7.25], [0.0, 0.0, 30.103], [1.678, 0.969, 28.519], [1.678, 0.969, 31.63], [0.0, 0.0, 26.604], [1.678, 0.969, 22.628], [0.0, 0.0, 24.187], [0.0, 0.0, 21.1]], "layer": [0, 0, 0, 0, 0, 0, 0, 1, 1, 1, 1, 1, 1, 1]}, "structure": {"lattice_angstrom": [[3.3492, 0.0, 0.0], [-1.6746, 2.9005, 0.0], [0.0, 0.0, 38.88]], "symbols": ["Ta", "S", "S", "Ag", "Ta", "S", "S", "Ta", "S", "S", "Ag", "Ta", "S", "S"], "positions_angstrom": [[0.0, 0.0, 16.412], [1.675, 0.967, 14.84], [1.675, 0.967, 17.922], [0.0, 0.0, 12.982], [1.675, 0.967, 9.028], [0.0, 0.0, 10.58], [0.0, 0.0, 7.521], [0.0, 0.0, 29.849], [1.675, 0.967, 28.277], [1.675, 0.967, 31.359], [0.0, 0.0, 26.419], [1.675, 0.967, 22.465], [0.0, 0.0, 24.017], [0.0, 0.0, 20.957]], "layer": [0, 0, 0, 0, 0, 0, 0, 1, 1, 1, 1, 1, 1, 1]}, "run_times": ["r²SCAN+rVV10 relaxation of the lattice in the DFT code, 2 runs (14 atoms): 236 to 336 s each on 16 vCPUs (Intel Xeon).", "r²SCAN+rVV10 relaxation, 3 runs (7 to 14 atoms): 10 to 25 s each on 16 vCPUs (AMD EPYC, Intel Xeon).", "r²SCAN+rVV10 single points, 9 runs (14 atoms): 75 to 617 s each on 16 vCPUs (AMD EPYC, Intel Xeon).", "r²SCAN+rVV10 band edges, 2 runs (7 to 14 atoms): 13 to 14 s each on 16 vCPUs (AMD EPYC)."]}